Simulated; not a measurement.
{"formula": "La2Cu3Ag", "space_group": "Fmmm", "property": "optical response and colour of a metal", "method": {"name": "r²SCAN", "program": "dft", "known_error": "In our tests on 21 metals, its reflectance near 633 nm missed the measured one by 4 percentage points in the median, but by 19 to 28 in copper, TiN and AuAl₂, and in an earlier test by 38 in VN."}, "notes": ["The spectrum is that of independent particles, without local fields or spin–orbit coupling. The free electrons' damping isn't calculated, but taken as 0.1 eV. The transitions between bands are smeared by 0.1 eV, and their lifetimes, which would smooth peaks and dips, are left out.", "A reflectance is a flat surface's at normal incidence, and the colour is that of its mirror reflection in daylight. They and ε are means over polarisations. The film is free-standing and has that mean ε, and the sunlight is AM1.5G. The sphere is far smaller than the wavelength, and a value for a range is a mean over photon energy. The dip is the lowest clear local minimum from 390 to 750 nm, and its place is only rough.", "r²SCAN puts the filled d bands of Cu too high, so any transitions from them begin too low, in a true metal by some tenths of an eV. r²SCAN misplaces the f levels of La, so the transitions from or to them are unreliable.", "The lowest plasmon is taken as the first energy at which ε₁ rises through zero with an ε₂ under 2, or under 5 if that zero is sharp. The strongest peak of energy loss can lie far higher. Over 8 eV ε₁ often grazes zero, so the plasmon can be many eV wide, and another zero could have counted. Its energy hasn't been tested against measurement."], "structure": {"cell": {"a": 7.738, "b": 8.855, "c": 15.276}, "sites": [["La", "8f", 0.25, 0.25, 0.25], ["La", "8g", 0.2467, 0, 0], ["Cu", "8i", 0, 0, 0.1617], ["Cu", "16m", 0, 0.2418, 0.0808], ["Ag", "8i", 0, 0, 0.3335]], "relaxed_in": "r²SCAN", "starting_structure": "a calculated one from the Alexandria database"}, "values": {"unscreened_plasma_energy_of_free_electrons_eV": 4.67, "least_unscreened_plasma_energy_over_polarisations_eV": 3.94, "polarisation_of_plasmon_and_onset": "along c", "lowest_plasmon_eV": 11.37, "interband_onset_eV": null, "reflectance_percent": {"450 nm": 45, "550 nm": 54, "633 nm": 75, "650 nm": 77}, "permittivity_at_633_nm": {"ε1": -11, "ε2": 6.6}, "dip_in_reflectance": {"wavelength_nm": 500, "reflectance_percent": 42}, "interband_ε2": {"0.5 eV": 46, "0.75 eV": 47, "1 eV": 55, "1.25 eV": 41, "1.5 eV": 18, "2 eV": 6.1, "3 eV": 8.4, "5 eV": 4.8}, "plasmonic_quality_−ε1/ε2_at_633_nm": 1.6, "colour_CIELAB": {"L*": 80, "a*": 13, "b*": 13, "C*": 18}, "sunlight_absorbed_by_an_opaque_piece_percent": 32, "daylight_through_a_10_nm_film_percent": 50, "width_of_hyperbolic_range_eV": 0.0, "absorption_of_a_small_sphere_in_water_um2_per_um3": {"400 to 700 nm": 29, "700 to 1350 nm": 3.1}, "mean_interband_ε2_from_800_to_2500_nm": 43}, "ground_state": {"method": "r²SCAN", "program": "dft", "energy_above_hull_meV_per_atom": 20, "magnetic_order": "none"}, "notes_on_the_results": {"notes": ["The free electrons' plasma energy is 4.67 eV (3.9 along a, 5.0 along b and 5.0 along c). The plasmon is given for light polarised along c, where the crystal conducts best. That polarisation's ε₁ first rises through zero at 5.62 eV, but with an ε₂ of 3.2 that is too damped to count as a plasmon. With such a loss a zero counts only if its width is under a fifth of its energy, and this one's width is 1.64 eV. The lowest zero that is sharp, or has little loss, is the plasmon at 11.37 eV.", "Up to 8 eV, the mean ε₂ of the transitions between bands has local peaks of 8.9 at 2.8 eV and 5.3 at 6.3 eV. For light polarised along c, the ε₂ of the transitions between bands is already over 1 at 0.3 eV, the lowest energy that is looked at, so no onset is given. A clear window, in which it stays under 1 just above the plasmon, is looked for only where the plasmon lies under 5 eV.", "At 633 nm, depending on the polarisation, it reflects 71% along a, 77% along b and 77% along c, a contrast of 7 points by the unrounded values.", "Between 0.5 and 5 eV, a small sphere of it in water absorbs with its most prominent peak at 2.28 eV, where its cross-section for each volume is 39 μm² per μm³ and ε is −2.2 + 5.9i for the polarisation that absorbs most. By 5 eV that cross-section has risen further, to 93. The sphere's plasmon needs ε₁ near −3.5 and a small ε₂.", "From 2.41 eV to 3.42 eV, ε₁ is negative for one polarisation and positive for another, and that is the widest of several such stretches. But to count as hyperbolic it has to be larger in size than ε₂ in both, and no such range is 0.05 eV wide. Within that stretch it comes nearest at 3.16 eV, where ε is 1.4 + 9.7i along a, −2.5 + 7.7i along b and −2.6 + 7.8i along c."]}, "run_times": {"this_property": ["r²SCAN single point with independent-particle optics (12 atoms, 256 k-points, 223 bands, k·p interpolation between the k-points): 5.1 min on 4 vCPUs (AMD EPYC)."]}}